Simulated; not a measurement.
{"material": "amorphous Ga₂O₃", "defect": "interstitial Cu", "method": "These results are calculated by density functional theory, in the hybrid HSE06 unless a key names another functional. The film is modelled by 6 periodic cells, with no surface, which were chosen from 8 for a low energy and a wide gap. First the learned potential PET-MAD-S 1.6 quenched them from the melt at about 50 K/ps, with springs to keep hot anions from pairing. r²SCAN then aged each by keeping whichever of over 100 local disturbances lowered it, and r²SCAN+rVV10 relaxed it to zero stress. Plain r²SCAN then relaxed its atoms once more. Each site is a random hollow of a cell. The film only relaxes about the defect, and isn't melted or annealed with it, so an impurity that was there during growth may be bonded otherwise. The search can move the defect by a bond or more, and to another place at each charge. Our plane-wave PAW DFT code relaxed each charge at fixed volume and spin, first in r²SCAN (500 eV) from distorted starts and from the neighbouring charges' structures, and then in HSE06 (450 eV) from the best of those, at the k-point (¼, ¼, ¼), with Γ too for the band edges. Spin–orbit coupling and zero-point motion are left out. Charged cells have Kumagai and Oba's correction, and vertical levels that of Gake et al., both in our own code, with the film's dielectric constants from perturbation theory in r²SCAN, at Γ in one to three of its cells.", "known_error": "In our tests, mostly on vacancies, H and main-group guests in oxides and nitrides, a site's thermodynamic level in HSE06 moved by 0.05 eV in VASP at the same structures (root mean square), by 0.2 in a cell four times as large, and by 0.2 with 60% more starts, which moved a mean of six sites by 0.1. Most hardly moved, and a few by 1 eV or more. Those starts moved HSE06's vertical levels by 0.4 eV, and formation energies in both HSE06 and r²SCAN by 0.2, apart from two sites in Si₃N₄. Where we compared them, HSE06's gaps of such cells lay from about 1.5 eV under measured ones (SiO₂ and AlN) to about 1 over (Nb₂O₅), so whether a level near an edge is in a real film's gap isn't settled.", "check_against_measurements": "In HSE06, eleven vertical levels in amorphous oxides were 0.9 eV from measured absorption, photoemission and detrapping energies (root mean square), which misses our bar of 0.6, though an absorption also has the attraction that these leave out. The error in a change was 1.2 eV, against 2.1 for predicting none. HSE06's thermodynamic levels in two silicate glasses failed against redox potentials in melts: under 80% of pairs were in order, and changes were worse than predicting none. A melt compensates each charge and these cells don't, and the errors follow the defect's charge, by about 1 eV for each unit.", "definitions": "A level is the Fermi level at which two relaxed charges are equal in energy, whatever barrier lies between them. A vertical level keeps the atoms of its first charge, and has no attraction between electron and hole. Each method's edges are its own highest filled and lowest empty levels of the same cell with nothing added. They can be tail states, and they and the film's own traps can lie on the miscoordinated atoms that a fast quench leaves. U is the level at which a charge gains an electron less that at which it loses one. It is given only at sites where every carrier is on or beside the defect, and the spin on the Cu changes in both steps with no bond between anions made or broken, so its mean needn't be the difference of the mean levels. A carrier counts as spread if under about half of it lies in a sphere of 15 atoms' volume. So small a cell can't hold a shallow, hydrogen-like state. A state with no unpaired electron is spin-restricted. Each method has its own state of each charge, which is the lowest that it found, except that one with a spread carrier has to be 0.7 eV lower to count, and one with a carrier trapped elsewhere 0.5 eV. Charges that weren't tried can be lower, as the film itself can trap further carriers. A bond is any contact within 0.45 Å of the covalent radii's sum that no third atom bridges at over 80°. Formation energies have the Fermi level at the method's own valence edge, and exchange atoms with fcc Cu. They leave out what the glass itself gained, where undoing the defect shows a gain. If the Cu held all the change, its formal valence would be the charge. An atom's spin or share is that in its Voronoi cell.", "charges_tried": ["+3", "+2", "+1", "0", "−1"], "site": "1 of 6", "place_angstrom": [10.43, 7.48, 8.99], "the_host_cells_atoms_by_number_of_bonds_in_r2scan": {"Ga": {"4": 16, "5": 20, "6": 6}, "O": {"2": 1, "3": 50, "4": 12}}, "structure_before_relaxing_made_from_the_r2scan_host": {"lattice_angstrom": [[11.111, 0.098, 0.059], [0.102, 10.433, 0.263], [0.052, 0.265, 10.515]], "positions_angstrom": {"Ga1": [1.2, 8.9, 10.68], "Ga2": [6.72, 6.31, 1.29], "Ga3": [4.69, 10.46, 4.02], "Ga4": [2.4, 1.36, 5.32], "Ga5": [0.75, 6.71, 3.29], "Ga6": [3.93, 7.1, 3.35], "Ga7": [7.64, 6.76, 4.57], "Ga8": [7.87, 10.58, 6.47], "Ga9": [4.87, 10.24, 7.3], "Ga10": [8.64, 5.41, 9.49], "Ga11": [9.61, 8.95, 4.11], "Ga12": [8.02, 1.93, 9.23], "Ga13": [0.39, 2.63, 6.72], "Ga14": [7.77, 4.08, 3.4], "Ga15": [0.97, 6.97, 7.98], "Ga16": [3.79, 9.96, 0.9], "Ga17": [10.51, 0.43, 1.22], "Ga18": [8.23, 3.24, 6.55], "Ga19": [3.12, 8.26, 6.11], "Ga20": [4.16, 3.68, 3.56], "Ga21": [2.59, 4.76, 1.36], "Ga22": [6.22, 7.37, 7.66], "Ga23": [4.3, 7.14, -0.04], "Ga24": [2.93, 4.66, 9.01], "Ga25": [0.08, 9.61, 6.34], "Ga26": [8.02, 1.29, 3.11], "Ga27": [6.53, 9.09, 2.54], "Ga28": [5.93, 2.19, 5.08], "Ga29": [11.17, 5.56, 0.23], "Ga30": [2.01, 1.66, 2.13], "Ga31": [10.14, 5.52, 5.84], "Ga32": [9.03, 7.78, 7.33], "Ga33": [10.0, 10.26, 9.36], "Ga34": [2.04, 0.91, 8.44], "Ga35": [4.84, 1.81, 9.4], "Ga36": [6.63, 9.51, 9.96], "Ga37": [2.34, 5.07, 5.67], "Ga38": [6.11, 4.3, 9.17], "Ga39": [0.19, 2.93, 9.98], "Ga40": [1.76, 9.59, 3.54], "Ga41": [5.45, 4.99, 6.27], "Ga42": [9.3, 7.79, 1.32], "O43": [0.67, 5.65, 4.84], "O44": [8.42, 4.74, 5.06], "O45": [9.87, 1.63, 9.94], "O46": [1.35, 1.06, 3.73], "O47": [4.57, 8.45, 7.22], "O48": [9.44, 6.3, 0.33], "O49": [6.98, 5.29, 10.53], "O50": [6.32, 3.35, 6.48], "O51": [10.19, 9.11, 7.94], "O52": [9.38, 10.47, 2.79], "O53": [3.31, 0.21, 2.27], "O54": [7.96, 6.62, 8.27], "O55": [5.05, 6.97, 1.65], "O56": [0.92, 10.22, 9.39], "O57": [5.86, 0.36, 5.68], "O58": [6.41, 2.52, 10.02], "O59": [6.35, 0.44, 2.95], "O60": [6.27, 6.57, 5.77], "O61": [1.62, 4.32, 10.32], "O62": [8.36, 1.51, 7.41], "O63": [7.78, 8.47, 3.81], "O64": [10.22, 7.58, 2.89], "O65": [8.16, 10.44, 9.82], "O66": [10.25, 4.5, 9.85], "O67": [0.38, 8.89, 4.62], "O68": [3.64, 5.74, 10.38], "O69": [8.52, 2.85, 2.34], "O70": [0.92, 5.52, 1.83], "O71": [4.03, 4.3, 5.38], "O72": [4.33, 3.49, 8.84], "O73": [3.28, 6.74, 5.17], "O74": [3.1, 8.75, 10.64], "O75": [2.18, 5.53, 7.55], "O76": [7.44, 8.9, 7.27], "O77": [5.54, 0.32, 8.58], "O78": [3.28, 0.93, 7.07], "O79": [2.23, 7.81, 2.95], "O80": [1.09, 9.78, 1.73], "O81": [7.93, 3.86, 8.5], "O82": [5.6, 9.77, 0.94], "O83": [10.49, 6.39, 7.51], "O84": [9.42, 10.05, 5.62], "O85": [0.97, 7.19, 9.83], "O86": [3.13, 3.08, 2.04], "O87": [3.21, 1.14, 9.99], "O88": [0.48, 1.89, 1.13], "O89": [9.24, 7.21, 5.5], "O90": [3.11, 9.82, 5.07], "O91": [5.81, 7.92, 9.49], "O92": [5.99, 3.47, 3.66], "O93": [4.11, 1.82, 4.41], "O94": [7.49, 8.07, 1.14], "O95": [7.46, 5.83, 2.9], "O96": [3.5, 5.32, 2.93], "O97": [1.15, 2.55, 8.43], "O98": [0.75, 0.82, 6.42], "O99": [10.28, 9.09, 0.47], "O100": [5.37, 5.64, 8.01], "O101": [1.76, 3.19, 5.65], "O102": [7.83, 1.84, 4.92], "O103": [1.56, 8.43, 7.06], "O104": [5.03, 8.63, 3.61], "O105": [10.06, 3.75, 6.6], "Cu106": [10.43, 7.48, 8.99]}}, "gap_in_hse06_ev": 3.86, "gap_in_r2scan_ev": 2.68, "levels": [{"charges": "+3/+2", "above_valence_edge_in_hse06_ev": 0.06, "below_conduction_edge_in_hse06_ev": 3.81, "above_valence_edge_in_r2scan_ev": -0.17}, {"charges": "+2/+1", "above_valence_edge_in_hse06_ev": 2.81, "below_conduction_edge_in_hse06_ev": 1.06, "above_valence_edge_in_r2scan_ev": 1.78}, {"charges": "+1/0", "above_valence_edge_in_hse06_ev": null, "below_conduction_edge_in_hse06_ev": null, "notes_on_hse06": ["Here there is no value, as a carrier is spread over the cell at charge 0."]}, {"charges": "0/−1", "above_valence_edge_in_hse06_ev": null, "below_conduction_edge_in_hse06_ev": null, "notes_on_hse06": ["Here there is no value, as a carrier is spread over the cell at charge 0."]}, {"charges": "+1/−1", "above_valence_edge_in_hse06_ev": 4.46, "below_conduction_edge_in_hse06_ev": -0.6, "above_valence_edge_in_r2scan_ev": 3.53, "notes_on_hse06": ["Here it lies above the conduction edge, so charge −1 is at best metastable."]}], "vertical_levels": [{"from_charge": "+3", "to_charge": "+2", "above_valence_edge_in_hse06_ev": 1.09, "below_conduction_edge_in_hse06_ev": 2.77}, {"from_charge": "+2", "to_charge": "+3", "above_valence_edge_in_hse06_ev": -0.76, "below_conduction_edge_in_hse06_ev": 4.63, "notes_on_hse06": ["Here it lies within the valence band."]}, {"from_charge": "+2", "to_charge": "+1", "above_valence_edge_in_hse06_ev": 4.28, "below_conduction_edge_in_hse06_ev": -0.42, "notes_on_hse06": ["Here it lies within the conduction band."]}, {"from_charge": "+1", "to_charge": "+2", "above_valence_edge_in_hse06_ev": 0.68, "below_conduction_edge_in_hse06_ev": 3.18}, {"from_charge": "−1", "to_charge": "0", "above_valence_edge_in_hse06_ev": 1.97, "below_conduction_edge_in_hse06_ev": 1.9}], "u_by_charge_in_hse06_ev": {"+2": 2.75}, "states_in_hse06": [{"charge": "+3", "unpaired_electrons": 2, "carriers": "on or beside the defect", "lowest_of_the_charges_tried_at_fermi_levels": "below 0.06 eV", "formation_energy_in_r2scan_ev": -1.68, "correction_included_in_hse06_ev": 1.82, "bonds_of_the_added_Cu": "O at 1.87, O at 1.90, O at 1.91, O at 1.95, O at 2.07 Å", "atoms_with_most_spin": [{"atom": "Cu106", "spin": 1.07}, {"atom": "O49", "spin": 0.23, "from_the_added_atom_angstrom": 1.9, "bonds": "Ga at 1.84, Ga at 1.91, Cu at 1.91 Å"}, {"atom": "O94", "spin": 0.18, "from_the_added_atom_angstrom": 1.9, "bonds": "Ga at 1.86, Cu at 1.90, Ga at 2.02, Ga at 2.06 Å"}, {"atom": "O48", "spin": 0.16, "from_the_added_atom_angstrom": 1.9, "bonds": "Ga at 1.84, Ga at 1.85, Cu at 1.95 Å"}], "other_minima": [{"uncorrected_energy_over_this_in_hse06_ev": 0.13, "unpaired_electrons": 0}], "unpaired_electrons_tried_in_either_method": [0, 2], "starts": {"HSE06": 3, "r²SCAN": 30}, "largest_force_ev_per_angstrom": 0.047, "relaxed_positions_of_atoms_that_moved_over_0.15_angstrom": {"Ga2": [5.81, 5.65, 1.82], "Ga7": [7.53, 6.89, 4.43], "Ga10": [9.4, 5.03, 8.47], "Ga11": [9.74, 9.07, 4.06], "Ga14": [7.83, 3.98, 3.26], "Ga16": [3.69, 10.06, 0.87], "Ga18": [8.33, 3.03, 6.22], "Ga22": [6.03, 7.45, 7.44], "Ga23": [4.36, 7.29, -0.07], "Ga26": [7.93, 1.21, 2.94], "Ga27": [6.34, 8.97, 2.33], "Ga29": [10.92, 5.76, 0.45], "Ga31": [10.13, 5.43, 5.62], "Ga36": [6.61, 9.67, 9.9], "Ga38": [6.27, 4.33, 9.18], "Ga39": [0.35, 2.99, 10.07], "Ga42": [9.14, 7.97, 1.62], "O44": [8.73, 4.35, 4.85], "O48": [9.2, 6.36, 0.7], "O49": [6.58, 5.44, 10.7], "O50": [6.45, 3.34, 6.33], "O54": [8.24, 6.53, 8.53], "O55": [5.14, 7.35, 1.62], "O59": [6.31, 0.31, 2.89], "O61": [1.88, 4.15, 10.36], "O63": [7.92, 8.35, 3.35], "O65": [8.18, 10.51, 9.66], "O66": [10.45, 4.61, 9.91], "O68": [3.68, 5.88, 10.42], "O69": [8.43, 2.74, 2.15], "O72": [4.48, 3.58, 8.78], "O76": [7.38, 8.76, 7.23], "O82": [5.5, 9.87, 0.83], "O84": [9.34, 9.76, 5.7], "O85": [0.83, 7.19, 9.9], "O86": [2.95, 3.26, 2.33], "O89": [9.04, 6.97, 5.53], "O91": [5.95, 7.91, 9.42], "O92": [6.03, 3.33, 3.56], "O94": [7.48, 8.26, 0.83], "O95": [7.24, 5.72, 2.97], "O96": [4.16, 5.36, 2.72], "O100": [5.58, 5.67, 7.93], "O102": [7.85, 1.65, 4.81], "O104": [5.11, 8.59, 3.75], "O105": [10.03, 3.84, 6.86], "Cu106": [7.61, 6.98, 10.23]}}, {"charge": "+2", "unpaired_electrons": 1, "carriers": "on or beside the defect", "lowest_of_the_charges_tried_at_fermi_levels": "above 0.06 eV and below 2.81 eV", "formation_energy_in_r2scan_ev": -1.84, "correction_included_in_hse06_ev": 0.86, "bonds_of_the_added_Cu": "O at 1.93, O at 1.95, O at 2.03, O at 2.06, O at 2.11 Å", "atoms_with_most_spin": [{"atom": "Cu106", "spin": 0.76}], "unpaired_electrons_tried_in_either_method": [1], "starts": {"HSE06": 1, "r²SCAN": 21}, "largest_force_ev_per_angstrom": 0.007, "relaxed_positions_of_atoms_that_moved_over_0.15_angstrom": {"Ga2": [5.79, 5.62, 1.85], "Ga7": [7.51, 6.89, 4.5], "Ga10": [9.35, 5.05, 8.49], "Ga18": [8.33, 3.02, 6.21], "Ga22": [6.07, 7.41, 7.52], "Ga23": [4.38, 7.27, -0.06], "Ga24": [3.07, 4.69, 9.05], "Ga26": [7.92, 1.23, 2.95], "Ga27": [6.38, 8.98, 2.41], "Ga29": [10.96, 5.74, 0.41], "Ga31": [10.13, 5.42, 5.65], "Ga38": [6.25, 4.31, 9.29], "Ga39": [0.35, 2.98, 10.06], "Ga42": [9.21, 7.95, 1.5], "O44": [8.73, 4.36, 4.86], "O48": [9.26, 6.36, 0.62], "O49": [6.47, 5.33, 10.8], "O50": [6.45, 3.32, 6.35], "O54": [8.18, 6.53, 8.43], "O55": [5.08, 7.33, 1.67], "O61": [1.88, 4.15, 10.37], "O63": [7.84, 8.43, 3.58], "O65": [8.2, 10.49, 9.63], "O66": [10.46, 4.6, 9.87], "O68": [3.63, 5.9, 10.42], "O69": [8.43, 2.77, 2.17], "O72": [4.47, 3.54, 8.82], "O76": [7.38, 8.77, 7.21], "O82": [5.5, 9.87, 0.88], "O83": [10.53, 6.25, 7.46], "O84": [9.37, 9.83, 5.7], "O86": [2.93, 3.25, 2.34], "O89": [9.08, 6.98, 5.53], "O91": [5.96, 7.93, 9.45], "O92": [6.01, 3.34, 3.58], "O94": [7.5, 8.31, 0.97], "O95": [7.21, 5.75, 3.02], "O96": [4.11, 5.35, 2.74], "O102": [7.85, 1.67, 4.81], "O104": [5.07, 8.62, 3.76], "O105": [10.02, 3.82, 6.87], "Cu106": [7.63, 7.0, 10.22]}}, {"charge": "+1", "unpaired_electrons": 0, "carriers": "on or beside the defect", "lowest_of_the_charges_tried_at_fermi_levels": "above 2.81 eV", "formation_energy_in_r2scan_ev": -0.06, "correction_included_in_hse06_ev": 0.32, "bonds_of_the_added_Cu": "O at 1.86, O at 1.86, O at 2.21, Ga at 2.39 Å", "unpaired_electrons_tried_in_either_method": [0, 2], "starts": {"HSE06": 1, "r²SCAN": 21}, "largest_force_ev_per_angstrom": 0.007, "relaxed_positions_of_atoms_that_moved_over_0.15_angstrom": {"Ga2": [6.61, 6.33, 1.43], "Ga7": [7.51, 6.98, 4.55], "Ga10": [9.35, 5.01, 8.36], "Ga11": [9.67, 9.09, 4.09], "Ga18": [8.24, 3.07, 6.36], "Ga31": [10.11, 5.46, 5.62], "Ga32": [8.96, 7.86, 7.19], "Ga42": [9.3, 7.83, 1.47], "O44": [8.61, 4.44, 4.98], "O48": [9.47, 6.17, 0.82], "O49": [6.7, 5.34, 10.7], "O54": [8.02, 6.5, 8.05], "O55": [4.99, 7.14, 1.66], "O63": [7.81, 8.61, 3.79], "O64": [10.27, 7.67, 3.0], "O84": [9.39, 9.87, 5.75], "O89": [9.14, 7.08, 5.46], "O95": [7.35, 5.88, 3.04], "O105": [10.05, 3.81, 6.85], "Cu106": [8.36, 6.56, 9.88]}}, {"charge": "0", "unpaired_electrons": 1, "carriers": "some spread over the cell", "bonds_of_the_added_Cu": "O at 1.87, O at 1.87, O at 2.20, Ga at 2.40 Å", "atoms_with_most_spin": [{"atom": "Ga31", "spin": 0.02, "from_the_added_atom_angstrom": 4.8, "bonds": "O at 1.86, O at 1.90, O at 1.93, O at 2.03, O at 2.07 Å"}], "unpaired_electrons_tried_in_either_method": [1], "starts": {"HSE06": 2, "r²SCAN": 22}, "largest_force_ev_per_angstrom": 0.006, "relaxed_positions_of_atoms_that_moved_over_0.15_angstrom": {"Ga2": [6.59, 6.34, 1.43], "Ga7": [7.51, 6.99, 4.55], "Ga10": [9.34, 5.0, 8.35], "Ga11": [9.67, 9.1, 4.09], "Ga18": [8.24, 3.07, 6.35], "Ga31": [10.11, 5.46, 5.61], "Ga32": [8.97, 7.85, 7.2], "O44": [8.61, 4.43, 4.97], "O48": [9.46, 6.16, 0.83], "O49": [6.68, 5.33, 10.71], "O54": [8.01, 6.49, 8.05], "O55": [4.97, 7.15, 1.65], "O63": [7.8, 8.63, 3.79], "O84": [9.39, 9.89, 5.74], "O89": [9.14, 7.09, 5.46], "O95": [7.34, 5.89, 3.05], "O105": [10.04, 3.81, 6.85], "Cu106": [8.33, 6.54, 9.9]}}, {"charge": "−1", "unpaired_electrons": 0, "carriers": "on or beside the defect", "formation_energy_in_r2scan_ev": 7.0, "correction_included_in_hse06_ev": -0.08, "bonds_of_the_added_Cu": "O at 1.94, O at 2.04, O at 2.16, Ga at 2.25, Ga at 2.33 Å", "shortest_new_or_shortened_unbridged_contacts_between_the_films_cations": ["Ga10–Ga32 at 2.80 Å"], "other_minima": [{"uncorrected_energy_over_this_in_hse06_ev": -0.17, "unpaired_electrons": 0, "carriers": "some spread over the cell"}], "unpaired_electrons_tried_in_either_method": [0], "starts": {"HSE06": 2, "r²SCAN": 19}, "largest_force_ev_per_angstrom": 0.035, "relaxed_positions_of_atoms_that_moved_over_0.15_angstrom": {"Ga2": [6.71, 6.31, 1.5], "Ga7": [7.56, 7.03, 4.66], "Ga8": [7.82, 10.44, 6.38], "Ga10": [9.4, 5.0, 8.38], "Ga11": [9.68, 9.14, 4.05], "Ga12": [8.15, 2.0, 9.31], "Ga17": [10.49, 0.47, 1.05], "Ga18": [8.27, 2.94, 6.43], "Ga19": [2.99, 8.29, 6.03], "Ga22": [5.92, 7.45, 7.52], "Ga31": [10.15, 5.41, 5.64], "Ga32": [8.83, 7.59, 7.49], "Ga33": [9.44, 9.78, 9.38], "Ga38": [6.27, 4.36, 9.26], "Ga39": [0.33, 2.91, 10.02], "O44": [8.67, 4.36, 5.04], "O45": [9.97, 1.75, 9.99], "O47": [4.43, 8.54, 7.12], "O48": [9.38, 6.17, 0.68], "O49": [6.78, 5.53, 10.57], "O51": [10.15, 8.93, 7.89], "O54": [8.13, 8.48, 9.4], "O56": [1.03, 10.15, 9.31], "O61": [1.76, 4.21, 10.37], "O62": [8.29, 1.28, 7.42], "O63": [7.8, 8.68, 3.94], "O65": [8.08, 10.74, 10.25], "O66": [10.45, 4.5, 9.79], "O75": [2.35, 5.54, 7.59], "O76": [7.31, 8.64, 6.95], "O81": [7.97, 3.72, 8.41], "O83": [10.78, 5.99, 7.36], "O89": [9.14, 7.0, 5.63], "O91": [5.6, 8.01, 9.36], "O94": [7.48, 8.03, 1.42], "O95": [7.43, 5.88, 3.13], "O100": [5.59, 5.63, 7.97], "O105": [10.03, 3.63, 6.91], "Cu106": [8.15, 6.54, 9.45]}}]}